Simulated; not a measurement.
{"material": "monolayer SnS₂ on Nb(110)", "family": "contacts to monolayer semiconductors", "design": {"channel": "SnS2", "contact": "Nb", "face": null}, "system": "monolayer SnS₂ on Nb(110)", "channel": "SnS₂", "contact": "Nb", "contact_structure": "bcc", "contact_face": "(110)", "method": "One unstrained sheet on a slab of the contact, relaxed in r²SCAN+rVV10 by our DFT code, with 0.1 eV of Gaussian smearing, from a structure that the learned potential PET-MAD had chosen and relaxed. The free sheet's HSE06 band edges, with spin–orbit shifts from r²SCAN in VASP, are placed by the electrostatic potential at the sheet's innermost atoms. The values are the cells' weighted mean.", "check_against_measurements": {"summary": "Against published spectra of 18 monolayers on clean conductors (such as those of Bruix et al.), hole barriers were 0.20 eV off (root mean square, and 0.64 at worst), and the change from one channel to another 0.13 eV off, while three monolayer transistors' electron barriers (Xing et al. and Liu et al.) were 0.16 to 0.63 eV under the calculated ones. The change from one contact to another is much less sure: in those spectra it was 0.23 eV off, no better than predicting no change (0.20), and in devices, mostly of thicker flakes that were calculated as one sheet, it was 0.34 eV off against 0.42, a gain that rests on one laboratory's series, with only 5 of 14 large calculated changes measured at half their size or more. One more measured contact gave no result, as its relaxation didn't settle. A later comparison, with one spectrum each of MoSSe, WSSe, PtTe₂, phosphorene, arsenene and PbI₂ (such as that of Sakano et al.), was worse: their hole barriers were 0.38 eV off (0.73 for phosphorene), and a change of channel 0.41 eV, against 0.73 for predicting none. Beyond those, only the dichalcogenides of Mo and W, PtSe₂, InSe and GaSe were compared. The other properties, the metallic compounds and most of the other contacts weren't.", "properties": {"electron barrier": {"bar": "missed, with an error of 0.23 eV in a change of contact in spectra, against 0.20 for predicting no change, though it met the bar in devices and, over all the spectra, for a change of channel", "least_change_taken_as_resolved": "0.45 eV"}, "hole barrier": {"bar": "missed, with an error of 0.23 eV in a change of contact in spectra, against 0.20 for predicting no change, though it met the bar in devices and, over all the spectra, for a change of channel", "least_change_taken_as_resolved": "0.45 eV"}}, "failed": {"a barrier's change between two contacts, against spectra": "an error in a change of 0.23 eV, against a bar of 0.40 and 0.20 for predicting no change, though it beat that against devices"}}, "limits": "This is an ideal, clean and static contact to an undoped sheet, unlike a metal that is evaporated straight onto one. The free sheet's edges are moved rigidly, which leaves out the contact's screening of the gap and the mixing of their states. Barriers read from transistors can be far lower. Only pure Fe, Co and Ni have spin, and no charge density wave is looked for, though a contact's free top layer can relax into one. The sheet can shift one thin slab's work function by up to about 0.3 eV.", "caution": "Some of these results are doubtful; see the notes after them.", "definitions": "The electron barrier is the sheet's conduction edge less the Fermi level, and the hole barrier the Fermi level less its valence edge. The spacing is between the two facing planes of atoms. The work of separation parts the two without letting either relax.", "free_sheet": {"structure": "1T", "lattice_A": [3.655, 3.655], "ionisation_energy_eV": 7.399, "electron_affinity_eV": 4.935}, "values": {"electron_barrier_eV": 1.225, "hole_barrier_eV": 1.238, "work_function_of_slab_underside_eV": 4.678, "vacuum_level_change_on_adding_sheet_eV": 1.52, "rigid_work_of_separation_J_per_m2": 8.414, "spacing_between_outer_planes_A": 1.731}, "cells": [{"contact_thickness": "4 planes", "contact_strains": [0.0323, -0.0265], "area_A2": 69.42, "weight": 0.5, "values": {"electron_barrier_eV": 1.232, "hole_barrier_eV": 1.231, "work_function_of_slab_underside_eV": 4.694, "vacuum_level_change_on_adding_sheet_eV": 1.51, "rigid_work_of_separation_J_per_m2": 8.451, "spacing_between_outer_planes_A": 1.73}, "largest_force_eV_per_A": 0.04, "structure_from_learned_potential": {"cell_A": [[-7.31, 0.0, 0.0], [1.828, -9.496, 0.0], [0.0, 0.0, 27.687]], "symbols": ["Sn", "S", "S", "Sn", "S", "S", "Sn", "S", "S", "Sn", "S", "S", "Sn", "S", "S", "Sn", "S", "S", "Nb", "Nb", "Nb", "Nb", "Nb", "Nb", "Nb", "Nb", "Nb", "Nb", "Nb", "Nb", "Nb", "Nb", "Nb", "Nb", "Nb", "Nb", "Nb", "Nb", "Nb", "Nb", "Nb", "Nb", "Nb", "Nb", "Nb", "Nb", "Nb", "Nb", "Nb", "Nb", "Nb", "Nb", "Nb", "Nb"], "positions_A": [[-5.868, -15.23, 19.029], [-5.861, -13.206, 20.635], [-4.04, -14.137, 15.689], [-7.687, -12.086, 19.22], [-7.74, -9.976, 20.688], [-4.596, -10.962, 15.682], [-2.182, -15.245, 18.997], [-2.204, -13.226, 20.612], [-0.506, -13.305, 15.68], [-4.033, -12.134, 19.186], [-4.068, -10.003, 20.63], [-1.042, -10.128, 15.686], [-5.916, -9.042, 19.123], [-5.849, -6.836, 20.431], [-5.208, -7.792, 15.687], [-2.231, -9.01, 19.124], [-2.21, -6.831, 20.473], [-1.697, -6.971, 15.691], [0.013, 0.008, 13.983], [-4.659, -1.046, 13.942], [-2.036, -2.116, 13.979], [0.618, -3.155, 13.978], [-4.078, -4.225, 13.937], [-1.432, -5.275, 13.986], [1.226, -6.328, 13.979], [-3.45, -7.384, 13.934], [-0.815, -8.438, 13.983], [-5.787, -7.914, 11.611], [-3.148, -8.969, 11.611], [-2.335, -0.528, 11.611], [0.305, -1.583, 11.611], [-4.366, -2.638, 11.611], [-1.726, -3.693, 11.611], [0.914, -4.748, 11.611], [-3.757, -5.803, 11.611], [-1.117, -6.859, 11.611], [-6.092, -6.331, 9.238], [-3.452, -7.386, 9.238], [-0.812, -8.441, 9.238], [-7.31, 0.0, 9.238], [-4.67, -1.055, 9.238], [-2.031, -2.11, 9.238], [0.609, -3.166, 9.238], [-4.061, -4.221, 9.238], [-1.422, -5.276, 9.238], [-6.397, -4.748, 7.0], [-3.757, -5.803, 7.0], [-1.117, -6.859, 7.0], [1.523, -7.914, 7.0], [-3.148, -8.969, 7.0], [-2.335, -0.528, 7.0], [0.305, -1.583, 7.0], [-4.366, -2.638, 7.0], [-1.726, -3.693, 7.0]]}, "structure_after_dft": {"cell_A": [[-7.31, 0.0, 0.0], [1.828, -9.496, 0.0], [0.0, 0.0, 27.687]], "symbols": ["Sn", "S", "S", "Sn", "S", "S", "Sn", "S", "S", "Sn", "S", "S", "Sn", "S", "S", "Sn", "S", "S", "Nb", "Nb", "Nb", "Nb", "Nb", "Nb", "Nb", "Nb", "Nb", "Nb", "Nb", "Nb", "Nb", "Nb", "Nb", "Nb", "Nb", "Nb", "Nb", "Nb", "Nb", "Nb", "Nb", "Nb", "Nb", "Nb", "Nb", "Nb", "Nb", "Nb", "Nb", "Nb", "Nb", "Nb", "Nb", "Nb"], "positions_A": [[-5.876, -15.255, 18.935], [-5.859, -13.207, 20.504], [-4.023, -14.133, 15.714], [-7.675, -12.091, 19.063], [-7.744, -9.989, 20.538], [-4.565, -10.951, 15.717], [-2.176, -15.285, 18.889], [-2.193, -13.234, 20.454], [-0.516, -13.311, 15.71], [-4.036, -12.156, 19.029], [-4.07, -10.022, 20.465], [-1.042, -10.137, 15.714], [-5.924, -9.032, 18.98], [-5.847, -6.855, 20.336], [-5.201, -7.79, 15.712], [-2.232, -8.988, 18.991], [-2.21, -6.848, 20.397], [-1.721, -6.975, 15.718], [-0.012, 0.003, 13.973], [-4.655, -1.044, 14.015], [-2.018, -2.124, 13.966], [0.601, -3.148, 13.975], [-4.077, -4.229, 14.007], [-1.411, -5.278, 13.974], [1.206, -6.329, 13.966], [-3.454, -7.388, 14.005], [-0.802, -8.439, 13.975], [-5.787, -7.914, 11.619], [-3.148, -8.969, 11.619], [-2.335, -0.528, 11.619], [0.305, -1.583, 11.619], [-4.366, -2.638, 11.619], [-1.726, -3.693, 11.619], [0.914, -4.748, 11.619], [-3.757, -5.803, 11.619], [-1.117, -6.859, 11.619], [-6.092, -6.331, 9.311], [-3.452, -7.386, 9.311], [-0.812, -8.441, 9.311], [-7.31, 0.0, 9.311], [-4.67, -1.055, 9.311], [-2.031, -2.11, 9.311], [0.609, -3.166, 9.311], [-4.061, -4.221, 9.311], [-1.422, -5.276, 9.311], [-6.397, -4.748, 7.084], [-3.757, -5.803, 7.084], [-1.117, -6.859, 7.084], [1.523, -7.914, 7.084], [-3.148, -8.969, 7.084], [-2.335, -0.528, 7.084], [0.305, -1.583, 7.084], [-4.366, -2.638, 7.084], [-1.726, -3.693, 7.084]]}}, {"contact_thickness": "5 planes", "contact_strains": [0.0323, -0.0265], "area_A2": 69.42, "weight": 0.5, "values": {"electron_barrier_eV": 1.218, "hole_barrier_eV": 1.245, "work_function_of_slab_underside_eV": 4.663, "vacuum_level_change_on_adding_sheet_eV": 1.529, "rigid_work_of_separation_J_per_m2": 8.378, "spacing_between_outer_planes_A": 1.732}, "largest_force_eV_per_A": 0.024, "structure_from_learned_potential": {"cell_A": [[-7.31, 0.0, 0.0], [1.828, -9.496, 0.0], [0.0, 0.0, 30.003]], "symbols": ["Sn", "S", "S", "Sn", "S", "S", "Sn", "S", "S", "Sn", "S", "S", "Sn", "S", "S", "Sn", "S", "S", "Nb", "Nb", "Nb", "Nb", "Nb", "Nb", "Nb", "Nb", "Nb", "Nb", "Nb", "Nb", "Nb", "Nb", "Nb", "Nb", "Nb", "Nb", "Nb", "Nb", "Nb", "Nb", "Nb", "Nb", "Nb", "Nb", "Nb", "Nb", "Nb", "Nb", "Nb", "Nb", "Nb", "Nb", "Nb", "Nb", "Nb", "Nb", "Nb", "Nb", "Nb", "Nb", "Nb", "Nb", "Nb"], "positions_A": [[-6.916, -10.046, 21.443], [-6.896, -7.867, 22.792], [-6.368, -8.025, 18.011], [-8.685, -6.785, 21.301], [-8.714, -4.771, 22.924], [-7.006, -4.864, 17.999], [-3.293, -10.09, 21.425], [-3.224, -7.875, 22.719], [-2.569, -8.848, 18.008], [-5.08, -6.76, 21.342], [-5.056, -4.747, 22.961], [-3.221, -5.695, 18.009], [-6.881, -3.63, 21.541], [-6.941, -1.518, 23.003], [-3.784, -2.52, 18.005], [-3.235, -3.677, 21.504], [-3.273, -1.543, 22.942], [-0.237, -1.688, 18.008], [-0.0, 0.003, 16.305], [-4.66, -1.049, 16.305], [-2.02, -2.103, 16.261], [0.606, -3.171, 16.3], [-4.054, -4.211, 16.302], [-1.436, -5.278, 16.251], [1.212, -6.33, 16.306], [-3.445, -7.384, 16.299], [-0.81, -8.441, 16.25], [-5.787, -7.914, 13.948], [-3.148, -8.969, 13.948], [-2.335, -0.528, 13.948], [0.305, -1.583, 13.948], [-4.366, -2.638, 13.948], [-1.726, -3.693, 13.948], [0.914, -4.748, 13.948], [-3.757, -5.803, 13.948], [-1.117, -6.859, 13.948], [-6.092, -6.331, 11.588], [-3.452, -7.386, 11.588], [-0.812, -8.441, 11.588], [-7.31, 0.0, 11.588], [-4.67, -1.055, 11.588], [-2.031, -2.11, 11.588], [0.609, -3.166, 11.588], [-4.061, -4.221, 11.588], [-1.422, -5.276, 11.588], [-6.397, -4.748, 9.231], [-3.757, -5.803, 9.231], [-1.117, -6.859, 9.231], [1.523, -7.914, 9.231], [-3.148, -8.969, 9.231], [-2.335, -0.528, 9.231], [0.305, -1.583, 9.231], [-4.366, -2.638, 9.231], [-1.726, -3.693, 9.231], [-6.701, -3.166, 7.0], [-4.061, -4.221, 7.0], [-1.422, -5.276, 7.0], [-6.092, -6.331, 7.0], [-3.452, -7.386, 7.0], [-0.812, -8.441, 7.0], [-7.31, 0.0, 7.0], [-4.67, -1.055, 7.0], [-2.031, -2.11, 7.0]]}, "structure_after_dft": {"cell_A": [[-7.31, 0.0, 0.0], [1.828, -9.496, 0.0], [0.0, 0.0, 30.003]], "symbols": ["Sn", "S", "S", "Sn", "S", "S", "Sn", "S", "S", "Sn", "S", "S", "Sn", "S", "S", "Sn", "S", "S", "Nb", "Nb", "Nb", "Nb", "Nb", "Nb", "Nb", "Nb", "Nb", "Nb", "Nb", "Nb", "Nb", "Nb", "Nb", "Nb", "Nb", "Nb", "Nb", "Nb", "Nb", "Nb", "Nb", "Nb", "Nb", "Nb", "Nb", "Nb", "Nb", "Nb", "Nb", "Nb", "Nb", "Nb", "Nb", "Nb", "Nb", "Nb", "Nb", "Nb", "Nb", "Nb", "Nb", "Nb", "Nb"], "positions_A": [[-6.918, -10.035, 21.274], [-6.892, -7.895, 22.683], [-6.394, -8.033, 18.028], [-8.686, -6.848, 21.163], [-8.705, -4.786, 22.717], [-7.005, -4.874, 18.022], [-3.308, -10.083, 21.263], [-3.22, -7.905, 22.618], [-2.554, -8.846, 18.022], [-5.076, -6.816, 21.21], [-5.062, -4.757, 22.764], [-3.191, -5.69, 18.029], [-6.879, -3.634, 21.33], [-6.952, -1.544, 22.824], [-3.756, -2.508, 18.028], [-3.237, -3.706, 21.292], [-3.278, -1.579, 22.74], [-0.242, -1.7, 18.028], [0.01, -0.0, 16.291], [-4.685, -1.053, 16.287], [-2.018, -2.104, 16.315], [0.623, -3.178, 16.283], [-4.071, -4.208, 16.294], [-1.432, -5.281, 16.307], [1.23, -6.336, 16.287], [-3.464, -7.383, 16.284], [-0.814, -8.444, 16.302], [-5.787, -7.914, 13.94], [-3.148, -8.969, 13.94], [-2.335, -0.528, 13.94], [0.305, -1.583, 13.94], [-4.366, -2.638, 13.94], [-1.726, -3.693, 13.94], [0.914, -4.748, 13.94], [-3.757, -5.803, 13.94], [-1.117, -6.859, 13.94], [-6.092, -6.331, 11.652], [-3.452, -7.386, 11.652], [-0.812, -8.441, 11.652], [-7.31, 0.0, 11.652], [-4.67, -1.055, 11.652], [-2.031, -2.11, 11.652], [0.609, -3.166, 11.652], [-4.061, -4.221, 11.652], [-1.422, -5.276, 11.652], [-6.397, -4.748, 9.314], [-3.757, -5.803, 9.314], [-1.117, -6.859, 9.314], [1.523, -7.914, 9.314], [-3.148, -8.969, 9.314], [-2.335, -0.528, 9.314], [0.305, -1.583, 9.314], [-4.366, -2.638, 9.314], [-1.726, -3.693, 9.314], [-6.701, -3.166, 7.097], [-4.061, -4.221, 7.097], [-1.422, -5.276, 7.097], [-6.092, -6.331, 7.097], [-3.452, -7.386, 7.097], [-0.812, -8.441, 7.097], [-7.31, 0.0, 7.097], [-4.67, -1.055, 7.097], [-2.031, -2.11, 7.097]]}}], "notes_on_the_results": {"notes": ["a bond in the sheet has changed by over 10%, so the barriers only say where the free sheet's edges would lie"]}, "run_times": ["starting structure from the learned potential PET-MAD, 2 runs (54 to 63 atoms): 55 to 82 s each on 16 vCPUs (AMD EPYC, Intel Xeon).", "r²SCAN+rVV10 relaxation in our DFT code, 2 runs (54 to 63 atoms): 250 to 268 s each on 16 vCPUs (AMD EPYC, Intel Xeon).", "r²SCAN+rVV10 single point in our DFT code, 2 runs (54 to 63 atoms): 153 to 215 s each on 16 vCPUs (AMD EPYC, Intel Xeon).", "r²SCAN+rVV10 single points on the whole and its two parts in our DFT code, 2 runs (54 to 63 atoms): 124 to 382 s each on 16 vCPUs (AMD EPYC, Intel Xeon)."]}